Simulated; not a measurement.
{"formula": "Pd4Zn3", "space_group": "R-3", "property": "optical response and colour of a metal", "method": {"name": "r²SCAN", "program": "dft", "known_error": "In our tests on 21 metals, its reflectance near 633 nm missed the measured one by 4 percentage points in the median, but by 19 to 28 in copper, TiN and AuAl₂, and in an earlier test by 38 in VN."}, "notes": ["The spectrum is that of independent particles, without local fields or spin–orbit coupling. The free electrons' damping isn't calculated, but taken as 0.1 eV. The transitions between bands are smeared by 0.1 eV, and their lifetimes, which would smooth peaks and dips, are left out.", "A reflectance is a flat surface's at normal incidence, and the colour is that of its mirror reflection in daylight. They and ε are means over polarisations. The film is free-standing and has that mean ε, and the sunlight is AM1.5G. The sphere is far smaller than the wavelength, and a value for a range is a mean over photon energy.", "The lowest plasmon is taken as the first energy at which ε₁ rises through zero with an ε₂ under 2, or under 5 if that zero is sharp."], "structure": {"cell": {"a": 11.355, "c": 5.304}, "sites": [["Pd", "3a", 0, 0, 0], ["Pd", "3b", 0, 0, 0.5], ["Pd", "18f", 0.0498, 0.2473, 0.1726], ["Zn", "18f", 0.0476, 0.2316, 0.6798]], "relaxed_in": "r²SCAN", "starting_structure": "a calculated one from the Alexandria database"}, "values": {"unscreened_plasma_energy_of_free_electrons_eV": 4.98, "least_unscreened_plasma_energy_over_polarisations_eV": 4.36, "polarisation_of_plasmon_and_onset": "across c", "lowest_plasmon_eV": null, "interband_onset_eV": null, "reflectance_percent": {"450 nm": 52, "550 nm": 56, "633 nm": 59, "650 nm": 60}, "permittivity_at_633_nm": {"ε1": -6.3, "ε2": 15}, "interband_ε2": {"0.5 eV": 61, "0.75 eV": 54, "1 eV": 32, "1.25 eV": 25, "1.5 eV": 19, "2 eV": 14, "3 eV": 9.2, "5 eV": 5.9}, "plasmonic_quality_−ε1/ε2_at_633_nm": 0.43, "colour_CIELAB": {"L*": 80, "a*": 1, "b*": 4, "C*": 4}, "sunlight_absorbed_by_an_opaque_piece_percent": 35, "daylight_through_a_10_nm_film_percent": 31, "width_of_hyperbolic_range_eV": 0.0, "absorption_of_a_small_sphere_in_water_um2_per_um3": {"400 to 700 nm": 22, "700 to 1350 nm": 5.2}, "mean_interband_ε2_from_800_to_2500_nm": 37}, "ground_state": {"method": "r²SCAN", "program": "dft", "energy_above_hull_meV_per_atom": 13, "magnetic_order": "none"}, "notes_on_the_results": {"notes": ["The free electrons' plasma energy is 4.98 eV (5.3 across c and 4.4 along c). The plasmon is given for light polarised across c, where the crystal conducts best. That polarisation's ε₁ first rises through zero at 4.44 eV, but with an ε₂ of 6.0 that is too damped to count as a plasmon. That polarisation has no plasmon up to 24 eV.", "For light polarised across c, the ε₂ of the transitions between bands is already over 1 at 0.3 eV, the lowest energy that is looked at, so no onset is given.", "The absorption of a small sphere of it in water has no strong, clear peak between 0.5 and 5 eV, but rises to 70 μm² per μm³ by 5 eV. The sphere's plasmon needs ε₁ near −3.5 and a small ε₂.", "From 5.89 eV to 6.00 eV, ε₁ is negative for one polarisation and positive for another, and that is the widest of several such stretches. But to count as hyperbolic it has to be larger in size than ε₂ in both, and no such range is 0.05 eV wide. Within that stretch it comes nearest at 5.94 eV, where ε is −0.16 + 5.3i across c and 0.15 + 5.2i along c."]}, "run_times": {"this_property": ["r²SCAN single point with independent-particle optics (14 atoms, 320 k-points, 211 bands, k·p interpolation between the k-points): 66 s on 16 vCPUs (AMD EPYC)."]}}